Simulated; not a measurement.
{"step": "Ta(N(CH3)2)4* → Ta(N(CH3)2)3* + N(CH3)2*", "face": "ε-TaN(10-11)", "about": "Part of a network of reactions for the thermal atomic layer deposition of TaN on itself. The slab was cut from the crystal at rev-vdW-DF2's lattice (a = 5.210, c = 2.913 Å), and is 9.2 Å thick, with its lowest 58% of atoms held and N outermost. In rev-vdW-DF2 it had the lowest surface energy of 12 endings with the film's own formula, of 4 low-index faces that aren't polar, each in its smallest cell. In rev-vdW-DF2's tests of this slab with Cl, CO and an adatom, a finer k-mesh than the energies' moved an energy of adsorption by up to 0.02 eV (0.7%), a wider cell (where the site was the same) by 0.006 eV (0.3%), and more held layers by 0.03 eV (1.1%), where the percentages are of those energies' mean size. Vibrations are taken on a rigid slab, so by the reduced mass the stretch of a bond to one of its N, other than H's, can be a quarter or more too low. The film is taken to be this form of the crystal, though it may grow in another, or be amorphous.", "method": "Plane-wave PAW DFT in our DFT code. rev-vdW-DF2 made the structures and vibrations, from starts that learned potentials proposed, and r²SCAN+rVV10, optB88-vdW and RPBE are single points on those structures. optB88-vdW is close kin to rev-vdW-DF2, so their agreement shows little, and RPBE has no dispersion, so it binds large fragments too weakly. A star marks what is adsorbed. Each fragment is alone in its cell on a clean face, where a film that grows is crowded and rough. Energies are electronic, with no zero-point energy unless they say so. The slab is Ta84N84, with its lowest 98 atoms held, in a cell of 1.96 nm² by 27.5 Å, with a dipole correction. Its k-mesh is 2×2 shifted for structures and 2×2 shifted for energies, which are extrapolated from a Gaussian smearing of 0.2 eV. Each energy had a search for lower electronic states. rev-vdW-DF2's also tested for a magnet, and the other methods have spin only where it found one. Wavenumbers are with the slab held still, so by the reduced mass the stretch of a bond to one of its atoms is too low, by up to about half where that atom is much the lighter. Reactants and products are each at their lowest found, and apart, from runs that aren't among those timed here. Atoms count as bonded within 1.22 times the sum of their covalent radii plus 0.1 Å, and hollows of different stacking aren't told apart.", "search": "The learned potential PET-MAD began 18 scans and 40 guesses with the bonds half made, and refined the lowest, which it also tried at 24 other places. Another learned potential climbed from 32 copies of the lowest tops. DFT tried 4 of the lowest paths, and a lower one may exist. Moves between sites and conformers are taken to be faster than the step. One calculator jumped between all these structures, which is the likely cause of any warning on its trajectory's energy.", "known_errors": ["Against 15 barriers of small molecules on Ru, Rh, Ir and NiAl, derived from measurements (three are those of functionals that match molecular beams, one of them RPBE), the mean absolute error was 0.41 eV (46% of the mean size) in rev-vdW-DF2, 0.50 (55%) in r²SCAN+rVV10, 0.35 (39%) in optB88-vdW and 0.16 (18%) in RPBE. On average rev-vdW-DF2 put the 7 from the gas 0.56 eV (77%) too low, the 5 splittings on the surface 0.29 eV (31%) too low and the 3 recombinations 0.28 eV (22%) too high. In rev-vdW-DF2, 29 differences between them of over 0.2 eV (0.87 on average) were 58% off, and 86% had the right sign. So rev-vdW-DF2 missed our pass mark (0.2 eV and 25%, with differences under 50% off and 85% right in sign). RPBE met it. Trends between faces are barely tested. No measured case had a halogen, a precursor or a large ligand, or was on Mo or a silicide.", "In all 26 whole reactions that were checked against tabulated enthalpies (of metal halides, carbonyls and RuO₄), all four methods put the way from the gaseous precursor to the film too far uphill, by a mean 1.6 to 1.9 eV a molecule (47% to 57% of the mean size). Their spread doesn't show this error, and how it's shared among the steps is unknown.", "A random 162 steps were searched again on PET-MAD alone, about three times as hard and from another seed. In rev-vdW-DF2 its top was over 0.1 eV lower (about 14% of a typical barrier) in 24, and that much higher in 11. Only 10 of the lower ones were converged saddles that lead to the products, and those were at most 0.5 eV lower.", "As a test of the program alone, VASP made r²SCAN+rVV10 single points on the same structures for 1099 steps of smaller fragments without spin. Its barriers differed from our DFT code's by a mean 0.004 eV (0.6% of their mean size), and by at most 0.03."], "outcome": "The top is a saddle that was converged on DFT's forces, with a negative curvature along its mode. DFT relaxations from its two sides gave the structures before and after it. Those could stop at 0.05 eV/Å, so either may be a shelf and no true minimum.", "top_above_the_reactants_eV": {"rev-vdW-DF2": 0.03, "r²SCAN+rVV10": 0.03, "optB88-vdW": 0.03, "RPBE": -0.03, "range": "0.06 eV, of values near zero (0.00 eV without RPBE)"}, "reaction_energy_eV": {"rev-vdW-DF2": -1.59, "r²SCAN+rVV10": -1.59, "optB88-vdW": -1.57, "RPBE": -1.85, "range": "0.28 eV, 17% of their mean size (0.02 eV without RPBE)", "signs": "agree"}, "rates": {"about": "By transition-state theory, at kT/h over the highest in free energy of the top and the two sides, with no tunnelling, diffusion or count of equivalent paths. Where two fragments meet, a constant is per site, and is to be multiplied by both coverages. The adsorbate's atoms vibrate harmonically on a rigid slab, with imaginary modes and those under 50 cm⁻¹ raised to that, which understates the entropy of what is loosely bound.", "°C": [200, 300, 400], "forward": {"rev-vdW-DF2_zero_point_change_to_the_top_eV": -0.02, "rev-vdW-DF2_prefactor_over_the_top_at_300_°C_per_s": "4.6e+12", "log10_rate_constant_per_s": {"rev-vdW-DF2": [12.6, 12.6, 12.7], "r²SCAN+rVV10": [12.6, 12.6, 12.6], "optB88-vdW": [12.6, 12.6, 12.6], "RPBE": [13.0, 13.1, 13.1], "range": [0.4, 0.5, 0.5], "range_without_RPBE": [0.0, 0.0, 0.1]}}, "backward": {"rev-vdW-DF2_zero_point_change_to_the_top_eV": 0.09, "rev-vdW-DF2_prefactor_over_the_top_at_300_°C_per_s": "9.9e+10", "log10_rate_constant_per_s": {"rev-vdW-DF2": [-7.1, -4.0, -1.8], "r²SCAN+rVV10": [-7.1, -4.0, -1.9], "optB88-vdW": [-6.9, -3.8, -1.7], "RPBE": [-9.5, -5.9, -3.4], "range": [2.6, 2.1, 1.7], "range_without_RPBE": [0.2, 0.2, 0.2]}}}, "in_rev-vdW-DF2": {"apart": {"Ta(N(CH3)2)4*": "Ta to 1 N and 4 Ta; N to 1 Ta (×2)", "Ta(N(CH3)2)3*": "Ta to 1 N and 4 Ta; N to 1 Ta (×2)", "N(CH3)2*": "N to 1 Ta"}, "along_the_path": {"before": {"eV_against_the_top_on_the_structures_mesh": -0.03, "parting_Ta1–N33_Å": 2.47, "bonded": "Ta to 1 N and 4 Ta; N to 1 Ta (×2)"}, "top": {"eV_against_the_top_on_the_structures_mesh": 0.0, "parting_Ta1–N33_Å": 2.85, "bonded": "Ta to 1 N and 4 Ta; N to 1 Ta (×2)"}, "after": {"eV_against_the_top_on_the_structures_mesh": -0.18, "parting_Ta1–N33_Å": 3.74, "bonded": "Ta to 1 N and 2 Ta; N to 1 Ta (×2)"}}, "at_the_top": {"bonds_to_the_slab_Å": {"Ta1–N(s)": [2.33], "Ta1–Ta(s)": [3.01, 3.12, 3.51, 3.52], "N24–Ta(s)": [2.17], "N33–Ta(s)": [2.09]}, "own_bonds_Å": {"Ta1–N6": 2.04, "C2–N6": 1.46, "N6–C7": 1.46, "Ta1–N15": 2.01, "C11–N15": 1.47, "N15–C16": 1.46, "Ta1–N24": 2.25, "C20–N24": 1.48, "N24–C25": 1.49, "C29–N33": 1.47, "N33–C34": 1.47}, "bader_charge_e": -0.21, "bader_charges_e": {"Ta1": 1.79, "C2": 0.33, "N6": -1.11, "C7": 0.33, "C11": 0.32, "N15": -1.11, "C16": 0.31, "C20": 0.3, "N24": -1.18, "C25": 0.29, "C29": 0.32, "N33": -1.15, "C34": 0.31}, "work_function_eV": {"clean": 4.27, "with_it": 3.51}, "d_band_centre_of_the_bonded_atoms_when_clean_eV": 0.9, "largest_move_of_a_slab_atom_Å": 0.18, "wavenumbers_cm-1": "37i 50 57 74 85 102 108 116 122 129 163 179 192 198 210 217 238 249 270 272 278 285 287 296 310 313 317 341 352 363 374 400 417 429 450 500 529 543 550 888 908 921 936 1004 1012 1015 1028 1055 1060 1064 1069 1089 1095 1097 1099 1110 1113 1119 1124 1191 1203 1211 1220 1360 1376 1377 1385 1396 1399 1402 1410 1412 1414 1417 1420 1424 1426 1430 1433 1440 1443 1447 1450 1455 1462 1464 1471 2842 2846 2861 2868 2881 2890 2892 2894 2904 2905 2913 2932 2937 2942 2943 2951 2981 3022 3030 3048 3057 3060 3071 3094", "structure_Å": "Ta1 0.00 0.00 1.61; C2 -0.42 -1.07 4.43; H3 -0.95 -0.50 5.23; H4 -0.47 -2.14 4.73; H5 0.63 -0.76 4.44; N6 -1.06 -0.83 3.14; C7 -2.32 -1.56 3.13; H8 -2.98 -1.25 3.96; H9 -2.13 -2.65 3.25; H10 -2.86 -1.44 2.18; C11 0.68 1.80 3.96; H12 0.58 2.90 3.99; H13 1.46 1.53 4.70; H14 -0.27 1.37 4.27; N15 1.08 1.36 2.62; C16 2.30 2.09 2.29; H17 2.70 1.75 1.32; H18 2.11 3.18 2.26; H19 3.07 1.91 3.06; C20 0.51 -3.17 2.19; H21 1.14 -4.04 1.95; H22 0.39 -3.14 3.28; H23 -0.47 -3.33 1.71; N24 1.15 -1.94 1.69; C25 2.45 -1.79 2.40; H26 2.28 -1.71 3.49; H27 2.99 -0.90 2.06; H28 3.08 -2.68 2.21; C29 -2.06 2.59 2.56; H30 -1.08 3.01 2.31; H31 -2.81 3.40 2.48; H32 -2.06 2.23 3.60; N33 -2.43 1.49 1.64; C34 -3.71 0.96 2.14; H35 -4.04 0.10 1.57; H36 -4.48 1.75 2.07; H37 -3.62 0.69 3.21; Ta(s) 0.43 0.87 -1.24; Ta(s) -1.98 -1.55 -0.85; Ta(s) -2.21 1.83 -0.41; Ta(s) 1.34 -1.88 -0.48; N(s) 1.79 0.06 0.11"}}, "notes": ["Whatever has over nine atoms other than H is in a wider cell than the rest. Each energy is taken against its own cell's clean slab."], "run_times": ["a search for a fragment's poses with the learned potential PET-MAD (205 atoms): 2,972 s on 16 vCPUs (Intel Xeon).", "a search for a step's saddles with the learned potential PET-MAD (205 atoms): 1,640 s on 16 vCPUs (AMD EPYC).", "rev-vdW-DF2 search for a saddle and its ends in our DFT code, with the learned potential PET-MAD choosing the steps, 2 runs (205 atoms): 2,822 to 10,348 s each on 16 vCPUs (AMD EPYC, Intel Xeon).", "rev-vdW-DF2 relaxation of a slab in our DFT code (168 atoms): 202 s on 16 vCPUs (Intel Xeon).", "a run of our DFT code that needed more memory, 2 runs (168 to 205 atoms): 312 to 387 s each on 16 vCPUs (AMD EPYC).", "rev-vdW-DF2 single point on a slab in our DFT code, with a search for lower electronic states, 2 runs (168 to 205 atoms): 534 to 890 s each on 32 vCPUs (AMD EPYC).", "r²SCAN+rVV10 single point on a slab in our DFT code, with a search for lower electronic states, 2 runs (168 to 205 atoms): 694 to 1,000 s each on 16 vCPUs (AMD EPYC, Intel Xeon).", "optB88-vdW single point on a slab in our DFT code, with a search for lower electronic states, 2 runs (168 to 205 atoms): 187 to 496 s each on 16 vCPUs (AMD EPYC, Intel Xeon).", "RPBE single point on a slab in our DFT code, with a search for lower electronic states, 2 runs (168 to 205 atoms): 192 to 431 s each on 16 vCPUs (AMD EPYC, Intel Xeon).", "rev-vdW-DF2 single point on a slab in our DFT code, with a search for lower electronic states (168 atoms): 192 s on 16 vCPUs (AMD EPYC).", "searches for saddles and their ends with a learned potential, and not DFT (205 atoms): 30 s on one shared H100.", "rev-vdW-DF2 force constants of an adsorbate by finite differences in our DFT code, 7 runs (205 atoms): 2,770 to 15,244 s each on 16 vCPUs (AMD EPYC, Intel Xeon)."]}